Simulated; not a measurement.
{"title": "A matched pair for the selective deposition of Si₃N₄: SiH₂I₂, with no inhibitor, on H-terminated Si and on Si₃N₄", "precursor": "SiH₂I₂ [diiodosilane]", "series": ["Selective deposition: each precursor, with no inhibitor, on two surfaces. The first is Si(100)-(2×1), with one H on each dimer atom, and the second is amorphous Si₃N₄ with 4.3 NH₂ and 4.3 NH per nm²"], "method": "Plane-wave PAW DFT, on periodic slabs. Learned potentials quenched any glass and proposed the poses and paths, and r²SCAN+rVV10 refined the lowest, so it gives the structures, bond lengths and charges. The other functionals' energies are single points on those structures, with hybrids only where the slab has a gap. A lower pose or path may exist, and only a few sorts of first reaction were searched.", "known_errors": "Such calculations failed our test of whether they predict a measured selectivity. A kinetic rule, which we fixed beforehand, turned their energies into a call of growth on one surface, on the other, or with no selectivity. It was right for 22 of 50 published cases (44%), where always saying “no selectivity” is right for 25. Of the 25 selective cases it got 6 and had 3 backwards, and it called 9 of the other 25 selective. Where all the functionals agreed it was right for 19 of 38. On 24 further cases it got 11, as does that same guess. This tests the slabs, the energies and that rule together, and says nothing of any one energy's accuracy. The simpler comparisons of rates that are given here weren't tested themselves, and neither they nor the methods' agreement should be read as a forecast of whether or where a film grows. Each surface is one small, ideal patch, which is taken to stay as it is. A rate is that of the most reactive site that was found, however scarce, so a face with few such sites can seem as reactive as one with many. Steps, grain boundaries, dirt, later reactions, the precursor's decomposition in the gas and the growth of nuclei are left out, so a ratio of first steps' rates isn't a film's selectivity. This method's transition states missed our check against measurements: r²SCAN+rVV10 put 18 of 19, mostly of small molecules on silicon and metals, lower against the gas than experiments do, and was off by 0.38 eV on average (76% of their mean size, or 3.7 decades in a rate at 250 °C), and rev-vdW-DF2 by 0.30 eV (59%). A second check judged r²SCAN+rVV10's mean errors by pass marks that we fixed beforehand. Its measurements are mostly of small molecules, and its desorptions mostly of weakly bound ones, near 200 K. The 55 free-energy barriers to desorption from metals were 22% off, mostly too high, which passes, but is no better than guessing one value for all (rev-vdW-DF2 was 30% off, mostly too low, and misses). Without Au and Ag r²SCAN+rVV10's error is 32%, which would miss. The 31 on bare oxides and graphite were 18% off, which passes (rev-vdW-DF2 was 29% off, and misses). The 20 prefactors of desorption were 1.5 decades off, mostly too high, which only just passes, but is no better than guessing one value for all. The 16 free-energy barriers to a first reaction on metals were 26% off, mostly too low, which misses (rev-vdW-DF2 was 26% off, mostly too low, and misses). The 14 free-energy barriers to a layer's decomposition on metals were 51% off, mostly too high, which misses, and is no better than guessing one value for all (rev-vdW-DF2 was 50% off, and misses). The worst was four times too high, in a perfect layer that left its fragments no free site, and 3 more layers gave no value. The 10 chances that a precursor reacts at a collision were 4.2 decades off, too high in 8, which misses, and is no better than guessing one value for all (rev-vdW-DF2 was 4.0 decades off, too high in 8, and misses). About half of those references are our estimates from the dose that saturates a face, whereas the calculation is for its best site. The 12 chances that H₂ or CH₄ reacts at a collision with a metal were 1.6 decades off, too high in 12, which passes (rev-vdW-DF2 was 1.0 decades off, too high in 10, and passes). The 43 full layers' densities were 27% off, which misses. On metals the outcome was right for 42 of 43 molecules that react on heating, and 18 of 27 that leave whole, which misses. Another 5 of its slowest cases hadn't ended. No rate was checked for a precursor of Mo, Ru or Hf, on a native oxide, or for any precursor on a layer. Our H-terminated Si(100) is taken to keep all its H, but a dimer's loss of H₂ costs only 2.2 eV on average in r²SCAN+rVV10. So a hot face has some bare dimers, whose reactions are left out, and can outweigh those that are given. The Si₃N₄ slab isn't in its lowest form. The values here count from the slab as it was prepared, unless they say otherwise.", "definitions": "Energies are electronic ones, in eV, with no zero-point term. A binding energy, a top and a reaction energy count from the surface and the molecule apart, and are negative where they lie lower. A reaction's top is its highest saddle, or what stands in for one, and its products may lie higher still. Its barrier is that top above the whole molecule's bound state, as it's given. No barrier was searched between that state and the gas or a path's start, so the desorption barrier is taken as the binding's size. A reaction's values are those of the site where its path was followed, and its product may lie lower at another. A table of the fastest reaction's rates takes each method's own fastest at each temperature. A star marks what is bound to the surface, and ·H a molecule or ligand that has taken up a hydrogen.", "rates": {"about": "Rates are by transition-state theory, from each named method's energies on r²SCAN+rVV10's structures, with a value for each temperature. The spread is the range of the methods' logarithms. rev-vdW-DF2 and optB88-vdW are close kin, so their agreement shows little. Gases are ideal, with their translation, rigid rotation, symmetry number and spin. Calculated vibrations are r²SCAN+rVV10's harmonic ones, of the whole molecule and of the surface's light atoms that it engages. A small imaginary one counts as real, and any under 50 cm⁻¹ is raised to that. Estimated vibrations come from a rule of ours, which turns a gas's rigid motions into soft vibrations and is fitted to calculated ones, so their prefactors are only typical ones. On 919 calculated states, most of them outside that fit, it misses the free energy's thermal part by 12% on average (about 13-fold in a rate at 280 °C), and by far more with bulky ligands, so it's shifted to match a like calculated state where there is one. Every site is taken to cover 0.2 nm², to match the calculated one, to ignore its neighbours and to trap each molecule that strikes it while it's empty. Desorption follows from that by detailed balance. “At once” marks a constant over kT/h, about 10¹³ s⁻¹, where this theory fails and no spread is given. A reaction's rate is how fast an unreacted site is converted for good, if that were its only reaction. A product can fall back until its by-product leaves, or until a further step uses it up, which is assumed to take a second. Only the time that a site spends unreacted is counted, so a rate can exceed that step's. The rate includes the wait for a molecule, so it can't exceed the collisions, and methods that all reach that limit may still differ on the barrier. Tunnelling, other conformers and a weakly bound molecule's free gliding are left out, so the spread isn't the whole error. These are single steps on an ideal face, and not rates of growth.", "celsius": [250, 400, 550], "pressures_Pa": {"precursor": 10}}, "surfaces": {"H-terminated Si": {"is": "Si(100)-(2×1), with one H on each dimer atom", "note": "This is the flat monohydride, whereas a wafer that was last cleaned in HF is rougher and richer in H.", "slab's_band_edges_from_the_vacuum_eV": {"r²SCAN+rVV10": {"highest_filled": -5.24, "lowest_empty": -3.56}, "HSE06-D3(BJ)": {"highest_filled": -5.49, "lowest_empty": -3.37}}}, "Si₃N₄": {"is": "amorphous Si₃N₄ with 4.3 NH₂ and 4.3 NH per nm²", "note": "This is one patch of 1.2 nm² of one glass, whose sites differ from each other and from other patches'. Its top has tetrahedra that share an edge, which may be unusually reactive.", "slab's_band_edges_from_the_vacuum_eV": {"r²SCAN+rVV10": {"highest_filled": -4.53, "lowest_empty": -0.76}, "HSE06-D3(BJ)": {"highest_filled": -5.15, "lowest_empty": -0.75}}}}, "precursor_on_the_clean_surfaces": {"H-terminated Si": {"cell": "1.18 nm², 80 atoms before the gas, 2×2 k-points and 510 eV", "whole_molecule": {"held_by": "no bond or hydrogen bond, going by distances", "shortest_distances_Å": {"its Si to the face's H": 2.77}, "binding_energy_eV": {"r²SCAN+rVV10": -0.37, "rev-vdW-DF2": -0.38, "optB88-vdW": -0.51, "HSE06-D3(BJ)": -0.62, "ωB97M-V": -0.5, "spread": "0.25 eV (68%)"}, "vibrations": "calculated", "desorption": {"log10_rate_constant_per_second": {"r²SCAN+rVV10": ["at once", "at once", "at once"], "rev-vdW-DF2": ["at once", "at once", "at once"], "optB88-vdW": ["at once", "at once", "at once"], "HSE06-D3(BJ)": [12.0, 13.1, "at once"], "ωB97M-V": ["at once", "at once", "at once"]}}}, "fastest_reaction_by_r²SCAN+rVV10_at_400_C": {"equation": "Si–H* + SiH₂I₂ → Si–I* + SiH₃I", "sort": "a swap of its I for the hydrogen of the face's Si–H", "lengths_at_its_top_Å": {"Si–H, parting": 1.74, "Si–I, forming": 3.32, "Si–H, forming": 1.57}, "barrier_eV": {"r²SCAN+rVV10": 1.42, "rev-vdW-DF2": 1.31, "optB88-vdW": 1.34, "HSE06-D3(BJ)": 1.36, "ωB97M-V": 1.56, "spread": "0.25 eV (18%)"}, "top_eV": {"r²SCAN+rVV10": 1.05, "rev-vdW-DF2": 0.93, "optB88-vdW": 0.84, "HSE06-D3(BJ)": 0.74, "ωB97M-V": 1.06, "spread": "0.32 eV (30%)"}, "reaction_energy_with_the_by_product_in_the_gas_eV": {"r²SCAN+rVV10": -0.25, "rev-vdW-DF2": -0.28, "optB88-vdW": -0.31, "HSE06-D3(BJ)": -0.37, "ωB97M-V": -0.29, "spread": "0.12 eV (48%)"}, "desorption_barrier_of_the_by_product_eV": {"r²SCAN+rVV10": 0.26, "rev-vdW-DF2": 0.25, "optB88-vdW": 0.34, "HSE06-D3(BJ)": 0.39, "ωB97M-V": 0.33, "spread": "0.14 eV (54%)"}, "vibrations": "calculated", "log10_prefactor_per_second_at_400_C": 13.1}, "log10_rate_of_the_fastest_reaction_per_site_per_second": {"r²SCAN+rVV10": [-10.6, -8.2, -6.6], "rev-vdW-DF2": [-9.5, -7.3, -5.9], "optB88-vdW": [-8.6, -6.6, -5.3], "HSE06-D3(BJ)": [-7.7, -5.9, -4.8], "ωB97M-V": [-10.7, -8.3, -6.7], "spread": [3.0, 2.4, 1.9]}, "other_reactions": [{"equation": "Si–H* + SiH₂I₂ → Si–SiH₂I* + HI", "doubts": ["Some of these results are doubtful; see the notes after them."], "r²SCAN+rVV10": {"top_eV": 1.21, "reaction_energy_with_the_by_product_in_the_gas_eV": 0.44}, "notes_on_the_results": {"doubts": ["Its saddle is very loose, or another motion's.", "Its path passes through a neutral SiH₃I with no bond to the face, and then climbs 1.71 eV. That molecule may desorb first, so this rate is an upper limit."]}}, {"equation": "SiH₂I₂ → SiH₂I* + I*, opening one of the face's Si–Si bonds", "r²SCAN+rVV10": {"top_eV": 1.53, "reaction_energy_eV": -0.3}}]}, "Si₃N₄": {"cell": "1.16 nm², 105 atoms before the gas, 1×1 k-points and 510 eV", "doubts": ["Some of these results are doubtful; see the notes after them."], "whole_molecule": {"held_by": "1 bond between its Si and the face's N and 1 hydrogen bond between its I and the face's H", "shortest_distances_Å": {"its Si to the face's N": 1.88, "its I to the face's H": 2.7}, "its_most_stretched_bond": "Si–I, by 21%", "bader_charge_of_the_bound_molecule_e": -0.01, "binding_energy_eV": {"r²SCAN+rVV10": -1.04, "rev-vdW-DF2": -0.92, "optB88-vdW": -1.05, "HSE06-D3(BJ)": -1.35, "ωB97M-V": -1.14, "spread": "0.43 eV (41%)"}, "vibrations": "calculated", "desorption": {"log10_prefactor_per_second_at_400_C": 17.5, "log10_rate_constant_per_second": {"r²SCAN+rVV10": [9.0, 10.9, 12.1], "rev-vdW-DF2": [10.1, 11.8, 12.8], "optB88-vdW": [8.9, 10.8, 12.0], "HSE06-D3(BJ)": [6.0, 8.6, 10.2], "ωB97M-V": [8.1, 10.2, 11.5], "spread": [4.1, 3.2, 2.6]}}}, "fastest_reaction_by_r²SCAN+rVV10_at_400_C": {"equation": "N–H* + SiH₂I₂ → N–SiH₂I* + HI", "sort": "exchange of its I with the face's N–H", "lengths_at_its_top_Å": {"N–H, parting": 1.03, "Si–I, parting": 2.7, "Si–N, forming": 1.93}, "barrier_eV": {"r²SCAN+rVV10": 0.44, "rev-vdW-DF2": 0.4, "optB88-vdW": 0.4, "HSE06-D3(BJ)": 0.44, "ωB97M-V": 0.51, "spread": "0.11 eV (25%)"}, "top_eV": {"r²SCAN+rVV10": -0.6, "rev-vdW-DF2": -0.53, "optB88-vdW": -0.66, "HSE06-D3(BJ)": -0.91, "ωB97M-V": -0.63, "spread": "0.38 eV (63%)"}, "reaction_energy_with_the_by_product_in_the_gas_eV": {"r²SCAN+rVV10": -0.27, "rev-vdW-DF2": -0.25, "optB88-vdW": -0.37, "HSE06-D3(BJ)": -0.43, "ωB97M-V": -0.4, "spread": "0.18 eV (67%)"}, "desorption_barrier_of_the_by_product_eV": {"r²SCAN+rVV10": 1.24, "rev-vdW-DF2": 1.13, "optB88-vdW": 1.15, "HSE06-D3(BJ)": 1.42, "ωB97M-V": 1.12, "spread": "0.30 eV (24%)"}, "vibrations": "calculated", "log10_prefactor_per_second_at_400_C": 11.6, "notes_on_the_results": {"doubts": ["At its path's end the HI has given its proton to another atom, so its desorption energy includes its forming again."]}}, "log10_rate_of_the_fastest_reaction_per_site_per_second": {"r²SCAN+rVV10": [2.6, 1.5, 0.9], "rev-vdW-DF2": [1.9, 1.0, 0.5], "optB88-vdW": [3.1, 2.0, 1.3], "HSE06-D3(BJ)": [4.1, 3.7, 2.8], "ωB97M-V": [2.9, 1.8, 1.1], "spread": [2.2, 2.7, 2.3]}, "other_reactions": [{"equation": "SiH₂I₂ → SiH₂I* + I*", "r²SCAN+rVV10": {"top_eV": -0.12, "reaction_energy_eV": -1.03}, "notes_on_the_results": {"doubts": ["At 400 °C its product mostly falls back."]}}], "notes_on_the_results": {"doubts": ["The bound molecule has a bond far longer than in the gas (Si–I, by 21%), so it's only loosely called whole."]}}}, "comparison": {"about": "These are calculated steps on ideal slabs, and no forecast of whether or where a film grows, even where the methods agree. A rule that we built on such steps called 22 of 50 published cases of selective deposition rightly (44%), where always saying “no selectivity” gets 25. What follows comes from the same states as the rates above. The precursor's uptake is how often an empty site gains it for at least a second. Where the bound molecule stays that long, every collision is assumed to count, less any that a calculated saddle before that state turns back. Otherwise it's the collisions times the chance of its likeliest reaction that leaves its central atom there. It has a range where a product can fall back or carry that atom off, or where the whole molecule, if it ignored its neighbours, would fill most sites but leaves within a second, as the further step that uses that state up takes a second or no time. Where r²SCAN+rVV10 has a by-product leave within that second, its calculated exit is the further step, and gives no range.", "log10_of_the_precursor's_uptake_on_H-terminated Si_over_that_on_Si₃N₄": {"r²SCAN+rVV10": ["-15.0 to -13.2", "-11.2 to -9.8", "-8.8 to -7.6"], "rev-vdW-DF2": ["-13.1 to -11.4", "-9.7 to -8.3", "-7.6 to -6.4"], "optB88-vdW": ["-13.7 to -11.7", "-10.2 to -8.6", "-8.0 to -6.6"], "HSE06-D3(BJ)": ["-13.7 to -11.8", "-11.1 to -9.6", "-8.8 to -7.6"], "ωB97M-V": ["-15.1 to -13.6", "-11.3 to -10.1", "-8.8 to -7.8"], "spread": [2.2, 1.8, 1.4]}, "at_400_C": "By r²SCAN+rVV10, on H-terminated Si the precursor is taken up by reacting (Si–H* + SiH₂I₂ → Si–SiH₂I* + HI), at about 10^-10 s⁻¹, or at about 10^-8 s⁻¹ if the product of another path (Si–H* + SiH₂I₂ → Si–I* + SiH₃I), which can fall back or desorb, is used up at once. On H-terminated Si part of that reaction's way has no calculated top, so the rate may be too high. On H-terminated Si that reaction may have an easier way than the one that is given, so the rate may be too low. On H-terminated Si every H is taken to stay, but some may leave as H₂ at this temperature, and the uptake at the freed atoms, which is left out, could be far faster and so overturn any lead of the other face's. On Si₃N₄ the precursor is taken up by reacting (N–H* + SiH₂I₂ → N–SiH₂I* + HI), at about 10^2 s⁻¹. Its calculated uptake is at least tenfold faster on Si₃N₄ by all 5 methods."}, "run_times": {"about": "Measured hours of all the calculations that this pair draws on, most of which other records share. A card is a GPU.", "programs": ["dft", "dft", "PET-MAD-S 1.6.0", "simple-dftd3 1.7"], "r²SCAN+rVV10": {"core_hours": 114.56}, "rev-vdW-DF2": {"core_hours": 7.5}, "optB88-vdW": {"core_hours": 8.76}, "HSE06-D3(BJ)": {"core_hours": 44.76, "card_hours": 0.01}, "ωB97M-V": {"core_hours": 149.96, "card_hours": 0.02}, "searches, and other runs": {"core_hours": 131.22, "card_hours": 0.18}}}